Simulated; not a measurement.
{"formula": "BaPb3", "space_group": "R-3m", "property": "Bader charges", "method": {"name": "r²SCAN, with Bader's analysis of the density", "program": "our DFT code", "known_error": "In our tests on over 100 crystals, our DFT code's and VASP's mean charges of an element differed by 0.01 e in the median, and by about 0.3 e at most, in perchlorates, where our DFT code's match a calculation with all the electrons."}, "notes": ["A Bader charge is not an oxidation state: in a salt it's usually smaller, and in an alloy it also counts how the atoms share the space.", "Our own script averages the atoms' charges, and gives any maximum of the density on a bond between two like atoms of a non-metal or metalloid to those atoms.", "Electrons between the atoms, as in an electride, count as an atom's unless the density has a maximum there.", "The values leave out spin–orbit coupling.", "The remaining notes are on the crystal's structure and ground state.", "A real form can lie above another if it is made at high pressure or temperature. DFT can also misrank two forms, as r²SCAN puts rutile above anatase, and hcp Co above bcc."], "values": {"mean_charges_e": {"Ba": 1.19, "Pb": -0.4}, "mean_basin_volumes_Å3": {"Ba": 29.2, "Pb": 35.9}}, "structure": {"cell": {"a": 7.429, "c": 25.802}, "sites": [["Ba", "3a", 0, 0, 0], ["Ba", "6c", 0, 0, 0.2162], ["Pb", "9e", 0.5, 0, 0], ["Pb", "18h", 0.143, 0.857, 0.5569]], "relaxed_in": "r²SCAN", "starting_structure": "a calculated one from the Materials Project"}, "ground_state": {"method": "r²SCAN", "program": "our DFT code", "energy_above_hull_meV_per_atom": 7, "magnetic_order": "none"}, "notes_on_the_results": {"notes": ["The remaining notes are on the crystal's structure and ground state.", "The crystal lies 7 meV per atom above another structure of this formula, one from OQMD in space group P4mm."]}, "run_times": {"this_property": ["Our DFT code, r²SCAN single point with Bader charges (12 atoms, 245 k-points): 35 s on 4 vCPUs (AMD EPYC)."]}}